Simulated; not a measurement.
{"formula": "Ni3PtAl4", "space_group": "P4/mmm", "property": "plasma frequency and Fermi velocity", "method": {"name": "r²SCAN", "program": "The DFT code and BoltzTraP2 26.3.1", "known_error": "In our tests on 28 metals, its plasma frequencies missed the measured ones by 13% in the median and were mostly too high, most of all in the magnets Fe and FeSn, at 1.7 and 2.6 times the measured."}, "notes": ["BoltzTraP2 interpolated the bands from 507 irreducible k-points. The sums over the Fermi surface are at 300 K, without spin–orbit coupling. The plasma frequency is Drude's, unscreened. All electrons are taken to have one mean free path λ, which isn't calculated. Correlations that make electrons heavier are left out."], "structure": {"cell": {"a": 2.899, "c": 11.819}, "sites": [["Ni", "1a", 0, 0, 0], ["Ni", "2g", 0, 0, 0.2391], ["Pt", "1b", 0, 0, 0.5], ["Al", "2h", 0.5, 0.5, 0.1198], ["Al", "2h", 0.5, 0.5, 0.3582]], "relaxed_in": "r²SCAN", "starting_structure": "a calculated one from the Materials Project"}, "values": {"plasma_frequency_eV": 6.41, "rms_fermi_velocity_1e5_m_per_s": 7.1, "resistivity_times_mean_free_path_1e-16_ohm_m2": 8.73, "lowest_plasma_frequency_eV": 6.12, "highest_plasma_frequency_eV": 6.55, "resistivity_times_mean_free_path_along_best_axis_1e-16_ohm_m2": 8.14, "resistivity_times_mean_free_path_along_worst_axis_1e-16_ohm_m2": 10.2}, "ground_state": {"method": "r²SCAN", "program": "dft", "energy_above_hull_meV_per_atom": 37, "magnetic_order": "none"}, "notes_on_the_results": {"notes": ["The plasma frequency is 6.55 eV in the ab plane and 6.12 along c, with a root mean square of 6.41. On their own k-mesh, these sums have 0.39 states per eV and atom at the Fermi level.", "The resistivity times λ is 8.14 × 10⁻¹⁶ Ω m² in the ab plane and 10.2 along c, with a harmonic mean of 8.73.", "The remaining notes are on the crystal's structure and ground state.", "Another structure of this formula, one from OQMD in space group R3, lies 9 meV per atom below the crystal."]}, "run_times": {"this_property": ["r²SCAN single point with band energies, 5 runs (8 atoms, 484 k-points): from 8 s (bands at 84 k-points) to 33 s (bands at 507 k-points) on 4 vCPUs, summing to 97 s.", "BoltzTraP2, band interpolation and Boltzmann transport, 3 runs (8 atoms, 5 bands): from 11 s (84 irreducible k-points) to 12 s (507 irreducible k-points) on 4 vCPUs (Intel Xeon), summing to 34 s.", "Together these used 8.7 vCPU-minutes."]}}